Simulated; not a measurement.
{"formula": "MnAl10", "space_group": "Fd-3m", "property": "surface energy and work function", "of": {"face": "(1 0 0)", "terminations": ["half a plane of Al, with 2 Al at 0.73 Å beneath it as cut", "half a plane of Al, with 2 Al at 0.73 Å beneath it as cut"]}, "method": {"name": "r²SCAN on a slab", "program": "dft", "known_error": "In our r²SCAN tests on four faces of Fe and Ni, work functions were 0.25 to 1.0 eV too low, and Fe's mean surface energy matched measurement; other magnets' are untested."}, "notes": ["The slab was started in the crystal's magnetic order, and no other was tried at the face.", "The surface stress is rough: in our test on one face of a metal, it went from 0.8 to 1.9 N/m with the mesh and the thickness.", "The moments are sizes, for each element's outermost atoms, however deep those lie. Each is within a sphere whose radius is about 0.4 of its atom's shortest bond, so a change in that bond at the face changes the value by that alone.", "The cut leaves half of one plane on each side, and a face that ends in a whole plane can have very different values.", "The cut breaks 41.3 Al–Al (2.65 to 3.04 Å) and 7.9 Mn–Al (2.53 to 2.79 Å) bonds per nm², for the two new faces together.", "The slab's two sides end in the same planes, but their atoms may lie differently, so its energy and stress are their means, and any pair of numbers has one for each.", "The slab is bare and stoichiometric. A learned potential (PET-OMat) chose its cut and starting positions, from which r²SCAN relaxed it, with its middle held. A reconstruction may have been missed, and no other thickness was tried.", "The remaining notes are on the crystal's structure and ground state.", "r²SCAN can give a metal moments that are too large, or that the real one lacks, and can choose the wrong order."], "caution": "Some of these results are doubtful; see the notes after them.", "structure": {"origin_choice": 2, "cell": {"a": 14.267}, "sites": [["Mn", "16c", 0, 0, 0], ["Al", "16d", 0.5, 0.5, 0.5], ["Al", "48f", 0.2628, 0.125, 0.125], ["Al", "96g", 0.0594, 0.0594, 0.8237]], "relaxed_in": "r²SCAN", "starting_structure": "a guess, made by putting other elements into another crystal's structure, and relaxing or resizing it with learned potentials", "slab": {"atoms": 88, "thickness_A": 14.3, "surface_cell": {"a": 10.09, "b": 10.09, "gamma": 90.0}}}, "values": {"mean_surface_energy_J_per_m2": 1.06, "work_function_eV": [4.2, 4.25], "mean_tensile_surface_stress_averaged_over_directions_N_per_m": 2.0, "outer_atoms_move_out_from_slab_middle_A": [{"Al": -0.09}, {"Al": 0.06}], "moment_within_spheres_of_topmost_atoms_μB": [{"Mn": 2.67}, {"Mn": {"least": 2.43, "greatest": 2.89}}], "their_moment_within_spheres_in_the_crystal_μB": [{"Mn": 2.25}, {"Mn": 2.25}]}, "ground_state": {"method": "r²SCAN", "program": "dft", "energy_above_hull_meV_per_atom": 59, "magnetic_order": "ferromagnetic"}, "notes_on_the_results": {"notes": ["Relaxing forms new Al–Al bonds of 2.85 Å in place of severed ones.", "It moves Al atoms by up to 3.0 Å, so the values are of a face that has rearranged, and may no longer end as it was cut.", "Another cut of this face gives 0.98 J/m², as the mean of its two sides."]}, "run_times": {"this_property": ["The learned potential PET-OMat, first guess at the structure, which DFT may not use (44 atoms): 11 s on 4 vCPUs (AMD EPYC).", "The learned potential PET-OMat, screening and relaxations of candidate slabs, 5 runs: from 8 s (at most 96 atoms) to 4.7 min (at most 200 atoms, 5 faces) on 16 vCPUs (AMD EPYC), summing to 10 min.", "r²SCAN relaxation in a fixed cell, 6 runs (spin-polarised, cell with vacuum, 5 steps): from 83 s (88 atoms, 16 k-points) to 4.4 min (132 atoms, 12 k-points) on 16 vCPUs (AMD EPYC), summing to 17 min.", "r²SCAN single point, 9 runs (spin-polarised): from 88 s (88 atoms, 36 k-points, cell with vacuum) to 5.5 min (132 atoms, 24 k-points, cell with vacuum) on 16 vCPUs (AMD EPYC), summing to 28 min.", "Together these used 15 vCPU-hours.", "These runs were for 6 cuts of its faces together."]}}